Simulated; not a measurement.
{"formula": "InGa3Sb4", "space_group": "P-43m", "property": "lattice thermal conductivity", "of": {"temperature_K": 300}, "method": {"name": "the phonons' Boltzmann equation with three-phonon, four-phonon and isotope scattering, and wave-like tunnelling between branches, on forces from r²SCAN+rVV10", "program": "The DFT code, phono3py 4.13 and FourPhonon 1.3, with our own scripts for the force constants", "known_error": "In our test of r²SCAN near 300 K on 44 crystals that are bonded in three dimensions, it lay typically 13% above single crystals' measured values and 50% above polycrystals', and one in ten was off by a factor of 2."}, "notes": ["The conductivity is the ordered model's. Scattering by disorder is left out, so the disordered alloy's may be several times lower, above all where it mixes unlike masses.", "The conductivity is a mean over directions, for the perfect lattice as it is at 0 K, whether or not that survives to this temperature.", "The force constants were fitted to the forces in 78 randomly displaced supercells, without the long-range forces of Born charges, for which the crystal's gap in r²SCAN+rVV10 is too narrow.", "The strongest bonds set the cubic forces' share, which says little of a loosely held atom.", "The carriers' medians are weighted by the heat that each mode carries, and that of the free path needn't be the product of the other two. These medians follow whichever modes still carry the heat, so more scattering can raise them.", "Branches are counted from the lowest at each wavevector.", "The phonons' mesh has 1,331 wavevectors, and a listed mode's share of the heat is that of all its equivalent wavevectors together. The modes nearest Γ also stand for the longer waves that the mesh misses, so their shares, and those of the lowest frequencies, depend on the mesh. The four-phonon rates are sampled at random, so the lifetime and share of a mode that is scattered mostly that way can be far off.", "Tunnelling between branches is in the conductivity, and is left out of the shares of the heat and of the medians. Tunnelling isn't calculated again for any figure in grains, with one isotope or without four-phonon scattering.", "The grains' walls are taken to scatter every phonon.", "Wavevectors q are in the reciprocal axes of the conventional cell.", "The values leave out spin–orbit coupling.", "The remaining notes are on the crystal's structure and ground state.", "With spin–orbit coupling a gap in r²SCAN+rVV10 is usually too narrow, so it needn't be nearer the real one than the gap without."], "caution": "The crystal's structure or ground state is in some doubt; see the notes after the results.", "values": {"conductivity_W_per_m_K": 17, "isotopically_pure_conductivity_W_per_m_K": 18, "conductivity_in_100_nm_grains_W_per_m_K": 6.7, "lattice_thermal_diffusivity_mm2_per_s": 13, "isochoric_heat_capacity_MJ_per_m3_K": 1.32, "heat_carriers": {"median_free_path_nm": 210, "median_speed_km_per_s": 2.1, "median_lifetime_ps": 100, "percent_of_heat_capacity_that_carries_half_the_heat": 1.5}, "frequency_below_which_heat_is_carried_cm-1": {"50%": 37, "90%": 83}, "percent_of_heat_by_frequency_cm-1": {"0 to 20": 19, "20 to 40": 34, "40 to 60": 28, "60 to 80": 8, "80 to 100": 4, "100 to 120": 4, "over 120": 3}, "percent_of_heat_by_branch": {"1": 24, "2": 25, "3": 22, "4": 3, "5": 3, "6": 4, "7 to 24": 18}, "modes_that_carry_the_most_heat": [{"branch": 3, "at": "q = (1/11, 0, 0)", "equivalent_wavevectors": 6, "frequency_cm-1": 19, "speed_km_per_s": 3.8, "lifetime_ps": 550, "percent_of_heat": 6.5}, {"branch": 3, "at": "q = (1/11, 1/11, 0)", "equivalent_wavevectors": 12, "frequency_cm-1": 28, "speed_km_per_s": 4.0, "lifetime_ps": 260, "percent_of_heat": 5.9}, {"branch": 2, "at": "q = (1/11, 1/11, 0)", "equivalent_wavevectors": 12, "frequency_cm-1": 17, "speed_km_per_s": 2.5, "lifetime_ps": 420, "percent_of_heat": 3.7}, {"branch": 1, "at": "q = (1/11, 1/11, 0)", "equivalent_wavevectors": 12, "frequency_cm-1": 13, "speed_km_per_s": 1.8, "lifetime_ps": 660, "percent_of_heat": 3.0}, {"branch": 3, "at": "q = (2/11, 1/11, 0)", "equivalent_wavevectors": 24, "frequency_cm-1": 43, "speed_km_per_s": 3.6, "lifetime_ps": 100, "percent_of_heat": 2.9}, {"branch": 1, "at": "q = (2/11, 1/11, 0)", "equivalent_wavevectors": 24, "frequency_cm-1": 22, "speed_km_per_s": 2.2, "lifetime_ps": 250, "percent_of_heat": 2.7}, {"branch": 1, "at": "q = (2/11, 1/11, 1/11)", "equivalent_wavevectors": 24, "frequency_cm-1": 24, "speed_km_per_s": 2.1, "lifetime_ps": 220, "percent_of_heat": 2.2}, {"branch": 2, "at": "q = (2/11, 1/11, 0)", "equivalent_wavevectors": 24, "frequency_cm-1": 27, "speed_km_per_s": 2.3, "lifetime_ps": 170, "percent_of_heat": 2.0}], "heat_capacity_weighted_anharmonic_linewidth_percent_of_frequency": 0.57, "cubic_forces_at_classical_thermal_displacements_percent_of_harmonic": 17, "four_phonon_percent_of_heat_carrying_phonons_scattering": 19, "tunnelling_percent_of_conductivity": 1}, "structure": {"cell": {"a": 6.211}, "sites": [["In", "1a", 0, 0, 0], ["Ga", "3c", 0, 0.5, 0.5], ["Sb", "4e", 0.2583, 0.2583, 0.2583]], "relaxed_in": "r²SCAN+rVV10", "starting_structure": "an ordered model of a disordered alloy, made by putting other elements into a structure from the Materials Project or the Crystallography Open Database and relaxing it with the learned potential PET-OMat"}, "ground_state": {"method": "r²SCAN+rVV10", "program": "dft", "energy_above_hull_meV_per_atom": 14, "magnetic_order": "none"}, "notes_on_the_results": {"notes": ["The conductivity would be 26% higher without four-phonon scattering, and 1% lower in the relaxation-time approximation.", "Our own correction for the longest sound waves, which phono3py's mesh samples poorly, gives 10% of the conductivity.", "A separate calculation of its harmonic spectrum, by frozen waves, found no imaginary mode at its own wavevectors.", "The remaining notes are on the crystal's structure and ground state.", "In r²SCAN+rVV10, a gap as narrow as this crystal's is often half the real one, or less."]}, "run_times": {"this_property": ["Drawing of randomly displaced supercells: 1 s on 4 vCPUs (AMD EPYC).", "r²SCAN+rVV10 single point, 82 runs: from 10 s (24 atoms, 24 k-points) to 49 s (40 atoms, 48 k-points) on 16 vCPUs (AMD EPYC), summing to 28 min.", "phono3py and FourPhonon, phonon Boltzmann transport with three-phonon scattering and randomly sampled four-phonon processes, after a fit of force constants to given forces (8 atoms, 1,331 three-phonon q-points): 56 s on 16 vCPUs (Intel Xeon).", "Together these used 7.8 vCPU-hours."]}}